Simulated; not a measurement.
{"material": "amorphous SiO₂/largely crystalline HfO₂ with an oxide layer of 75% Tb and 25% P", "family": "dipole layers between amorphous silica and largely crystalline hafnia", "design": {"dopant": "Tb", "codopant": "P", "share": 25}, "added_cations_1e14_per_cm2": {"P": 1.81, "Tb": 5.44}, "method": "Learned potentials made this structure. NEP89 quenched the two films, and PET-MAD relaxed them, and then, with every mass set to 25 u, melted the middle of the stack at 5000 K, held it at 3200 K for 4.5 ps, cooled it to 1400 K in 9 ps and then to 100 K, and relaxed it. r²SCAN in our DFT code at 500 eV (PAW, Γ point, dipole correction) then relaxed it for up to 12 steps, towards 0.12 eV/Å. Atoms tagged 0 stayed where the potentials put them, and those tagged 2 moved as one body. The undoped stacks' and crystalline oxides' values were calculated beforehand in our DFT code, with the same PAW files. A threshold shift is the vacuum step of a blank, which is the same stack with a layer of HfO₂, less this stack's. The learned potential is poor for open 4f shells, so it melted Y in place of Tb, and only the DFT relaxation tells the two apart. There Tb is trivalent, with its 4f electrons held in the core, so their levels are left out of the gap. In trials with P alone, no chain of bonds joined the silica to the hafnia in 3 of 16 cells. The shift of such a cell is that of two separate faces with the oxide between them, and not of a bonded gate stack.", "check_against_measurements": "This method missed its check: for six elements, differences between mean shifts were 0.32 V off, where 0.25 was allowed and predicting no change gives 0.44. That supports a large change's direction, and not its size. The other quantities are unchecked. No measured shift was compared for P. No measured shift was compared for Tb.", "limits": "There is no silicon channel, gate metal or fixed charge, and the layer was put at the interface by hand. The potentials have no explicit long-range electrostatics. PET-MAD's energies favour large dipoles more than r²SCAN's do, so it probably exaggerates differences between layers. The slab's free faces can set its gap. The melt's height is fixed by an assumed volume for each oxide, which the added thickness mostly repeats.", "note": "This is one small glass. Its step scatters from glass to glass by 0.6 to 1.2 V, depending on the layer, so only the mean of many is a prediction. A state's shares are as our DFT code divides it among the atoms, and another division would give other shares.", "caution": "Some of these results are doubtful; see the notes after them.", "zero_of_the_shifts": "The blank only adds HfO₂ to HfO₂, which should shift nothing, yet its vacuum step lies 0.26 ± 0.05 V from that of the stack with no layer, for an unknown cause. So the zero of these shifts is unsure by about that much, and those from the blank were mostly more negative than the measured ones.", "threshold_shift_of_all_cells_V": {"mean": -0.314, "standard_error": 0.079, "cells": 126, "mean_from_the_stack_with_no_layer": -0.048}, "r2SCAN": {"vacuum_step_hafnia_less_silica_eV": -0.144, "slab_gap_eV": 4.143, "highest_filled_state_shares": {"Si": 0.0, "O": 0.95, "Hf": 0.05, "P": 0.0, "Tb": 0.0}, "lowest_empty_state_shares": {"Si": 0.07, "O": 0.57, "Hf": 0.26, "P": 0.01, "Tb": 0.09}, "threshold_shift_V": -1.472, "largest_force_left_eV_per_angstrom": 0.072, "dopants": {"P": {"effective_coordination_number": 3.91, "oxygen_bond_angstrom": 1.536, "share_of_its_oxygens_on_Si": 0.38, "share_of_its_oxygens_on_Hf": 0.38}, "Tb": {"effective_coordination_number": 5.32, "oxygen_bond_angstrom": 2.294, "share_of_its_oxygens_on_Si": 0.48, "share_of_its_oxygens_on_Hf": 0.59}}, "Si_O_Si_bridges": 43, "oxygens_on_one_Si": 11, "O_O_bonds": 0}, "structure_from_the_learned_potentials": {"cell_angstrom": [10.5, 10.5, 29.0], "elements": "Si O Si O O O O O O Si O O O O Si Si O Si O Si O O O O Si O Si Si O O Si O O Si Si Si O O O Si O Si O O O Si Si Si Si O O O O O O O O O O O Si Si O O Si O O Si O O O O Hf O O O O O O O O O O O Hf Hf Hf O Hf O O O O O Hf Hf O O Hf O Hf O O O Hf O O O O Hf Hf O O Hf O O O O Hf Hf O O Hf Hf O O Hf O O Hf O O O Hf Hf O O O Hf O Hf O Hf O O O O O P O O Tb O Tb Tb O Tb O Tb O O Tb O P O O", "tags": "1110101011001010111000011000011000001001101011011110011011100010000111001111212221121112122211122121222212112221222121112112111221111221122122221111111111111111111111", "positions_angstrom": [[8.38, 0.87, 10.702], [1.652, 1.938, 10.512], [3.482, 8.198, 11.877], [9.895, 1.526, 5.999], [6.06, 3.668, 12.178], [2.95, 8.216, 5.277], [2.343, 8.956, 12.774], [3.954, 6.67, 8.702], [6.154, 6.216, 11.239], [1.875, 9.961, 13.958], [7.539, 0.433, 5.23], [5.524, 9.154, 5.202], [2.719, 6.682, 11.63], [8.316, 4.594, 7.642], [9.464, 10.059, 13.362], [4.426, 3.384, 8.525], [3.197, 0.38, 14.27], [7.172, 4.859, 8.696], [4.86, 1.394, 12.313], [0.412, 2.685, 6.542], [1.203, 8.597, 7.188], [1.874, 0.763, 8.166], [1.94, 2.366, 6.126], [7.084, 6.461, 8.783], [6.812, 7.265, 10.147], [10.326, 4.081, 5.977], [7.068, 9.426, 5.672], [8.041, 10.284, 8.272], [0.317, 2.795, 8.171], [5.799, 8.4, 9.668], [3.977, 1.738, 13.744], [9.375, 7.399, 7.222], [2.1, 6.208, 6.771], [9.219, 7.242, 5.605], [4.06, 9.236, 5.931], [2.875, 1.327, 6.976], [5.235, 2.232, 14.667], [3.12, 4.274, 8.196], [8.546, 5.795, 5.28], [7.032, 4.884, 11.632], [9.768, 1.318, 10.011], [1.636, 7.568, 5.998], [10.071, 9.177, 11.98], [5.764, 4.244, 8.171], [7.63, 4.371, 10.198], [5.556, 2.39, 11.247], [8.265, 1.59, 6.107], [4.32, 8.246, 8.994], [9.807, 7.978, 11.004], [4.623, 2.885, 10.057], [7.779, 10.14, 9.832], [0.289, 7.352, 5.072], [3.415, 0.221, 5.932], [8.198, 7.663, 10.91], [3.423, 8.744, 10.28], [9.588, 9.929, 7.936], [4.884, 8.104, 12.616], [7.039, 1.823, 10.834], [10.278, 3.152, 15.986], [7.849, 1.303, 7.686], [10.303, 8.498, 7.986], [2.657, 5.803, 8.246], [1.558, 5.981, 9.477], [7.112, 9.356, 7.304], [8.732, 4.411, 6.098], [4.313, 8.902, 7.483], [8.168, 8.371, 5.071], [0.819, 1.635, 9.214], [0.554, 0.351, 13.427], [10.439, 8.182, 9.54], [4.19, 2.051, 7.622], [7.878, 3.098, 5.606], [6.075, 1.767, 19.544], [10.492, 8.313, 17.584], [3.72, 4.69, 16.518], [8.167, 6.169, 15.289], [0.844, 4.218, 23.928], [4.51, 8.16, 19.644], [4.346, 4.219, 23.928], [0.845, 9.468, 23.929], [9.597, 1.809, 21.919], [10.421, 0.763, 17.713], [0.936, 5.984, 20.277], [7.846, 9.466, 23.928], [1.269, 9.667, 17.379], [2.574, 7.197, 19.833], [6.128, 6.891, 19.77], [4.347, 9.467, 23.928], [4.104, 9.668, 18.39], [6.096, 9.784, 22.109], [6.094, 1.811, 21.919], [9.597, 9.784, 22.108], [10.09, 5.585, 17.675], [4.37, 0.495, 20.131], [4.092, 4.385, 18.697], [2.595, 8.317, 23.499], [4.342, 7.027, 23.866], [2.132, 8.992, 19.181], [9.597, 3.067, 23.501], [7.778, 0.82, 20.329], [4.346, 5.652, 22.398], [7.848, 4.218, 23.929], [7.848, 7.026, 23.869], [4.347, 1.777, 23.876], [9.702, 5.342, 19.521], [2.596, 4.536, 22.11], [5.349, 6.281, 15.117], [0.164, 6.648, 11.485], [9.597, 4.531, 22.106], [6.096, 3.067, 23.502], [9.597, 8.316, 23.5], [7.754, 3.166, 15.403], [0.846, 7.025, 23.873], [4.347, 0.405, 22.403], [2.59, 7.063, 21.915], [4.393, 2.953, 20.103], [0.847, 1.776, 23.875], [5.612, 3.134, 17.979], [9.243, 4.526, 14.667], [4.303, 6.833, 16.702], [2.598, 1.814, 21.921], [5.712, 8.585, 17.019], [9.058, 1.61, 16.478], [2.596, 3.069, 23.503], [7.266, 8.412, 18.934], [2.782, 6.17, 18.138], [2.662, 1.767, 19.737], [6.097, 4.535, 22.111], [6.097, 7.06, 21.917], [9.548, 1.544, 19.627], [7.788, 5.758, 20.184], [2.828, 0.68, 17.992], [8.068, 1.997, 18.151], [7.847, 0.402, 22.401], [0.846, 5.654, 22.399], [8.839, 0.659, 14.645], [4.328, 5.748, 20.287], [7.846, 1.776, 23.871], [0.848, 0.404, 22.402], [9.937, 3.431, 19.575], [7.848, 5.651, 22.399], [9.599, 7.06, 21.917], [6.096, 8.317, 23.499], [2.597, 9.788, 22.112], [2.816, 2.791, 13.487], [3.214, 8.583, 16.888], [9.389, 3.17, 13.146], [7.868, 5.353, 12.911], [1.492, 5.946, 11.059], [1.414, 4.558, 11.559], [0.38, 5.641, 15.029], [0.965, 2.582, 12.428], [8.495, 0.477, 12.276], [7.468, 2.03, 13.588], [9.842, 7.509, 15.746], [5.575, 5.954, 18.028], [1.316, 4.55, 16.818], [8.024, 9.774, 16.877], [5.73, 4.0, 15.946], [8.773, 8.697, 14.042], [0.889, 0.865, 20.26], [6.801, 7.207, 13.781], [2.291, 3.413, 18.617], [6.899, 9.316, 17.735], [1.194, 9.284, 15.286], [6.044, 0.064, 18.27]]}, "structure_after_r2SCAN": {"cell_angstrom": [10.5, 10.5, 29.0], "elements": "Si O Si O O O O O O Si O O O O Si Si O Si O Si O O O O Si O Si Si O O Si O O Si Si Si O O O Si O Si O O O Si Si Si Si O O O O O O O O O O O Si Si O O Si O O Si O O O O Hf O O O O O O O O O O O Hf Hf Hf O Hf O O O O O Hf Hf O O Hf O Hf O O O Hf O O O O Hf Hf O O Hf O O O O Hf Hf O O Hf Hf O O Hf O O Hf O O O Hf Hf O O O Hf O Hf O Hf O O O O O P O O Tb O Tb Tb O Tb O Tb O O Tb O P O O", "tags": "1110101011001010111000011000011000001001101011011110011011100010000111001111212221121112122211122121222212112221222121112112111221111221122122221111111111111111111111", "positions_angstrom": [[8.395, 0.878, 10.671], [1.671, 1.961, 10.495], [3.524, 8.262, 11.807], [9.895, 1.526, 5.999], [6.089, 3.719, 12.149], [2.95, 8.216, 5.277], [2.422, 9.019, 12.725], [3.954, 6.67, 8.702], [6.172, 6.228, 11.2], [1.946, 10.03, 13.89], [7.539, 0.433, 5.23], [5.524, 9.154, 5.202], [2.742, 6.749, 11.588], [8.316, 4.594, 7.642], [9.543, 10.079, 13.302], [4.426, 3.384, 8.525], [3.25, 0.461, 14.234], [7.168, 4.874, 8.682], [4.888, 1.446, 12.308], [0.412, 2.685, 6.542], [1.203, 8.597, 7.188], [1.874, 0.763, 8.166], [1.94, 2.366, 6.126], [7.088, 6.477, 8.757], [6.825, 7.286, 10.121], [10.326, 4.081, 5.977], [7.068, 9.426, 5.672], [8.041, 10.284, 8.272], [0.317, 2.795, 8.171], [5.806, 8.409, 9.636], [4.042, 1.839, 13.757], [9.375, 7.399, 7.222], [2.1, 6.208, 6.771], [9.219, 7.242, 5.605], [4.06, 9.236, 5.931], [2.875, 1.327, 6.976], [5.331, 2.332, 14.622], [3.12, 4.274, 8.196], [8.546, 5.795, 5.28], [7.068, 4.91, 11.591], [9.786, 1.286, 9.967], [1.636, 7.568, 5.998], [10.15, 9.172, 11.944], [5.764, 4.244, 8.171], [7.653, 4.383, 10.165], [5.578, 2.427, 11.239], [8.265, 1.59, 6.107], [4.324, 8.246, 8.978], [9.838, 7.97, 10.992], [4.632, 2.9, 10.055], [7.757, 10.153, 9.821], [0.289, 7.352, 5.072], [3.415, 0.221, 5.932], [8.214, 7.689, 10.893], [3.415, 8.795, 10.215], [9.588, 9.929, 7.936], [4.961, 8.199, 12.466], [7.067, 1.849, 10.837], [10.455, 3.21, 15.692], [7.849, 1.303, 7.686], [10.303, 8.498, 7.986], [2.657, 5.803, 8.246], [1.56, 5.994, 9.463], [7.112, 9.356, 7.304], [8.732, 4.411, 6.098], [4.313, 8.902, 7.483], [8.168, 8.371, 5.071], [0.826, 1.638, 9.212], [0.634, 0.396, 13.316], [10.456, 8.168, 9.527], [4.19, 2.051, 7.622], [7.878, 3.098, 5.606], [6.308, 1.932, 19.255], [10.611, 8.442, 17.536], [3.881, 4.83, 16.247], [8.169, 6.131, 15.221], [1.073, 4.385, 23.626], [4.727, 8.288, 19.267], [4.575, 4.386, 23.626], [1.074, 9.634, 23.627], [9.826, 1.976, 21.617], [10.565, 0.911, 17.514], [1.17, 6.127, 19.977], [8.074, 9.633, 23.626], [1.377, 9.792, 17.242], [2.801, 7.342, 19.551], [6.333, 7.014, 19.464], [4.576, 9.634, 23.626], [4.28, 9.847, 18.086], [6.325, 9.951, 21.807], [6.323, 1.978, 21.617], [9.826, 9.951, 21.806], [10.291, 5.743, 17.369], [4.579, 0.65, 19.827], [4.277, 4.522, 18.407], [2.824, 8.484, 23.197], [4.571, 7.194, 23.564], [2.366, 9.154, 18.956], [9.826, 3.234, 23.199], [7.992, 0.943, 20.042], [4.575, 5.819, 22.096], [8.077, 4.385, 23.627], [8.077, 7.192, 23.567], [4.576, 1.944, 23.574], [9.924, 5.525, 19.237], [2.824, 4.703, 21.808], [5.417, 6.444, 14.851], [0.179, 6.631, 11.467], [9.826, 4.698, 21.804], [6.325, 3.234, 23.2], [9.826, 8.483, 23.198], [7.894, 3.202, 15.249], [1.075, 7.192, 23.571], [4.576, 0.572, 22.101], [2.819, 7.23, 21.613], [4.601, 3.108, 19.817], [1.076, 1.943, 23.572], [5.823, 3.324, 17.71], [9.313, 4.588, 14.468], [4.431, 7.008, 16.458], [2.827, 1.981, 21.618], [5.916, 8.767, 16.656], [9.187, 1.722, 16.291], [2.825, 3.236, 23.201], [7.433, 8.53, 18.604], [2.956, 6.318, 17.847], [2.877, 1.92, 19.454], [6.326, 4.702, 21.808], [6.326, 7.227, 21.615], [9.759, 1.72, 19.391], [8.009, 5.918, 19.878], [2.974, 0.83, 17.715], [8.212, 2.185, 17.949], [8.076, 0.569, 22.099], [1.074, 5.821, 22.097], [8.96, 0.714, 14.508], [4.542, 5.905, 19.982], [8.075, 1.942, 23.569], [1.076, 0.571, 22.1], [10.136, 3.615, 19.254], [8.077, 5.818, 22.097], [9.828, 7.227, 21.615], [6.325, 8.484, 23.197], [2.826, 9.955, 21.809], [2.87, 2.886, 13.516], [3.362, 8.756, 16.616], [9.376, 3.198, 12.948], [7.95, 5.419, 12.814], [1.532, 5.971, 11.048], [1.514, 4.585, 11.548], [0.432, 5.74, 14.756], [1.009, 2.613, 12.429], [8.524, 0.428, 12.211], [7.479, 2.015, 13.491], [9.9, 7.511, 15.737], [5.777, 6.089, 17.702], [1.526, 4.621, 16.495], [8.232, 9.954, 16.648], [5.987, 4.3, 15.736], [8.832, 8.727, 13.983], [1.105, 1.023, 19.974], [6.912, 7.348, 13.614], [2.482, 3.551, 18.331], [7.07, 9.472, 17.44], [1.225, 9.346, 15.181], [6.233, 0.215, 17.98]]}, "notes_on_the_results": {"known_limit": "Where our DFT code holds a lanthanide's 4f shell in the core, it uses pslibrary's PAW files with an added f projector. That projector was set by agreement with VASP, so a repeat in VASP isn't wholly independent. "}, "run_times": ["melt and quench of 2 cells with the learned potential PET-MAD, 64 runs (166 atoms): 2,420 to 5,360 s each on 4 vCPUs (AMD EPYC, Intel Xeon).", "r²SCAN relaxation in our DFT code, 128 runs (166 atoms): 146 to 1,028 s each on 16 vCPUs (AMD EPYC, Intel Xeon).", "HSE06 single point in our DFT code, 4 runs (166 atoms): 544 to 955 s each on 16 vCPUs (AMD EPYC, Intel Xeon)."]}